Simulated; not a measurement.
{"film": "RhSi", "face": "MnP-type RhSi(011)", "precursor": "Rh(acac)3", "co_reactants": ["SiH3N(CH3)2"], "abbreviations": {"Hacac": "acetylacetone (enol), C5H8O2", "acac": "acetylacetonate, C5H7O2"}, "about": "A calculated cycle of thermal atomic layer deposition (ALD), in growth on one face of the film itself, so it says nothing of nucleation on another material. Its values are calculated, and use a measurement only where they say so. The precursor and the process may never have been tried, and volatility wasn't calculated. * marks an adsorbed species, (g) a gas and (s) a solid. Formulas show which atoms are joined, and no multiple bonds.", "caveat": "In rev-vdW-DF2's tests of this slab with Cl, CO and an adatom, a finer k-mesh than the energies' moved an energy of adsorption by up to 0.02 eV (1.2%), and more held layers by 0.05 eV (3.8%), where the percentages are of those energies' mean size. The film is taken to be this form of the crystal, though it may grow in another, or be amorphous.", "series": ["Thermal ALD on MnP-type RhSi(011) with SiH3N(CH3)2, in which the metal's precursor changes", "Thermal ALD on MnP-type RhSi(011) from Rh(acac)3, in which the co-reactant changes", "Thermal ALD from Rh(acac)3 and SiH3N(CH3)2, in which the film or its face changes"], "conditions": "Rh(acac)3 at 10 Pa for 2 s, then SiH3N(CH3)2 at 100 Pa for 10 s, each followed by 5 s in vacuum.", "method": {"slab": "The slab was cut from the crystal at rev-vdW-DF2's lattice (a = 5.570, b = 3.107, c = 6.393 Å), and is 7.0 Å thick, with its lowest 50% of atoms held and Si outermost. In rev-vdW-DF2 it had the lowest surface energy of 38 endings of 9 low-index faces that aren't polar, each in its smallest cell, at chemical potentials midway between those of the film's equilibria with its two neighbouring solids.", "dft": "Plane-wave PAW DFT in our DFT code. Each adsorbed fragment and each step was calculated alone on a slab about 11 to 14 Å wide. Learned potentials proposed poses and paths, and rev-vdW-DF2 gave the structures and the adsorbates' harmonic vibrations. r²SCAN+rVV10, optB88-vdW and RPBE are single points on those. optB88-vdW is close kin to rev-vdW-DF2, so their agreement shows little. RPBE has no dispersion, and can leave a molecule unbound on those structures, which acts as a false barrier to its landing, so its kinetics means little for bulky precursors.", "network": "The steps were listed by rule: the loss of each ligand, the scissions of small fragments, chosen transfers of H and of ligands, and the ways to volatile products. A step outside that list may be faster. A metal complex or silane that any of our cycles doses is taken only in the pose in which it lands, even where a step makes it on the face. Some have a form that is lower by 0.2 to about 2 eV, so such a step can be far too slow. A larger ligand breaks down only by the one or two routes that a rough search with the learned potential PET-MAD found easiest, and takes H in one order. That choice matters: for one Ru precursor, adding other cycles' carbon fragments cut the growth 7 to 600 times, and the precursor's own deposition thousands of times.", "rates": "Harmonic transition-state theory, on the adsorbates' own modes less a saddle's lowest, with those under 50 cm⁻¹ raised to that, and ideal gases with their full entropy. There's no tunnelling, and equivalent paths count once. Diffusion and a molecule's landing in its adsorbed state are assumed to have no barrier. An atom joins or leaves a solid, with no barrier, as a bare adatom. On a flat face a lone one usually lies well above the solid, so the last ligand may leave more easily at a real step or island. A metal atom can also do so with one of the face's O, as at a kink, and in a further run with one halogen. Either can give etching, which may or may not be real. Where DFT's layers of a compound film's own elements, or of Al or Zn, gather into islands, atoms also pass straight between those and the solids, which can speed etching as well as growth, though a step's values are a lone adatom's. Other atoms first have to leave theirs.", "simulation": "Our own mean-field rate equations, with 15 sites a nm² and nothing fitted to measurements, ran from the clean face for up to 100 cycles. Residues can go on building up for thousands, so even a growth that isn't marked as still changing may later fall, or stop. By-products never return, one with a metal, Si or B but no C or H leaves no faster than its vapour pressure in that functional allows (where it isn't also a reactant, and the calculated solids and 100 Pa of O2 can make it up; RPBE's is often many powers of ten above the others', and can give false etching), and the face keeps its structure. In a cycle, residues stay on top and block the face, and a solid that their chemical potentials favour is only noted. The precursor was also run by itself, on the steps that all its cycles on this face share, and once more with its metal's carbides, nitrides, oxides and phosphides free to grow and one atomic layer of the film within reach. Any carbon of its own can also become graphite, with no barrier, in a third such run, and in no other. In those three its own O, and its N except on a nitride, are crowded as its other fragments are. No other solid has a surface of its own, so the model can miss the growth of an oxide that ends a real window. The cycles ended sooner only where they repeated exactly, or were very slow to integrate. Any others are marked as still changing if their deposit varied by over 5% plus 0.005 atoms a nm² in the last 30, unless they swing. A swing's mean can depend on the time steps. The metal and each calculated compound of the film's two elements can grow, with no barrier to nucleation or to mixing, though a bare metal atom reaches a compound only through its pure solid, and one atomic layer of the earlier film can react in each cycle, or in the whole of a reactant's run by itself. Many windows rest on that depth. Si or B that nothing takes up stays adsorbed, so its dose limits itself by assumption. Bare foreign adatoms that are under 1e-20 a site name no solid, unless the face also holds islands of them, or bare carbon chains.", "crowding": "A fragment's binding weakens as in DFT's layers of it, or of one with the same two or more atoms other than H, and steeply beyond the densest, which a small cell can make too sharp for a large ligand. Any other, and NH3, is raised by the layer's spreading pressure times its van der Waals footprint, and if it's volatile by at most its binding. Any attraction in DFT's layers is left out, unless single atoms gather into islands. A gas with a calculated vapour pressure counts as volatile above 1e-4 Pa, a sharp switch that can itself start or stop the growth. Only this cycle's own layers lend their curves, so another cycle on this face may crowd the same fragment differently. A molecule that may lie on top of the layer takes almost no room, so one that evaporates slowly can pile up past a layer. A metal complex's saddle is raised as its reactants are, and any other by the mean of its two sides. There are no hydrogen bonds between unlike species, so NH3 and H2O are hindered too much. In 5678 of our rev-vdW-DF2 calculations of a fragment or a saddle in a layer of another, made after this rule was chosen, the mean rise was 0.52 eV, and 0.80 eV by this rule, whose mean error was 0.50 eV (77% of the rises' mean size). 40% of those layers were of O, CO, Cl or F, and 75% on pure metals. A full layer can jam, since a step's products need their whole size in it, which can give a false lack of growth. Growth can be very sensitive to those sizes: making one residue 7% smaller cut one cycle's a hundredfold, and giving fragments that differ only in H their own sizes, in place of one, moved some onsets by over 200 K, in several functionals alike. The model also assumes that H crowds only H, that bare metal atoms crowd only each other, that a co-reactant's own O, N, halogen, Si, B, Al or Zn species crowd only each other (but for O beside a halide or oxide precursor), and that all the rest crowd each other. In DFT's layers those groups do crowd each other. The assumption stands in for a real layer's defects and for reactions on top of it, so the groups' amounts can add up to more than a real face holds. One further run has a single group. Where a layer was calculated in two cells, and its lone fragment binds more strongly in the wider one than in the narrower, that gain is left out, as is any smaller repulsion."}, "checks_against_measurements": ["This model missed our pass mark against published processes (70% of each outcome right, and temperatures within 50 K, better than guessing their median and 75% in order). So did an earlier version, whose cases guided its changes. It ran at its own doses, on flat faces, and is fitted to no case, but wasn't built blind to any. Growth counted, self-limited or not, at any temperature that the paper tried, unless one foreign solid stayed favoured. The figures are rev-vdW-DF2's. Its new cases are too few for a pass. Of 6 processes that grew the metal, it grew it in 3, but all of those are just old cases with one more dose. In 6 that grew an oxide or a nitride, it grew no metal, but nothing else either. For 7 precursors, its temperatures of decomposition were a mean 219 K from the published ones (42% of the absolute temperature; +162 K with its sign), or 120 K (23%; +40 K) if their carbon can become graphite, against 85 K for guessing their median. Many of the published ones are only upper bounds, and one is disputed. On the old cases, which are no test of the changes, it grew the metal in 19 of the 24 that did (RPBE in 4, and rev-vdW-DF2 in 2 if every adsorbate crowds every other), and wrongly in 3 of the 11 that didn't. It was off by 78 K (16%; +58 K) in 18 lowest reported temperatures of growth, against 47 K for guessing, and by 267 K (50%; +255 K) in 8 of decomposition, or 126 K (24%; +37 K) with graphite, against 86 K. Temperatures outside 50 to 650 °C count as those ends, and without graphite 9 of the 15 precursors didn't decompose below 650 °C. Most of the processes that grew the metal burn the ligands of Ru, Rh or Ir, and none confirms the model's growth from a chloride, or of a silicide or an aluminide.", "Against the tabulated enthalpies of 26 whole reactions of 12 precursors (halides, carbonyls and RuO₄), for each molecule of precursor, the mean absolute error was 1.57 eV (47% of the mean size) in rev-vdW-DF2, 1.59 (47%) in r²SCAN+rVV10, 1.94 (57%) in optB88-vdW and 1.76 (52%) in RPBE. Every one was too far uphill in every method, so the methods' spread doesn't show this error. VASP repeated three of them in all but RPBE, and was a further 0.05 to 0.36 eV uphill (2% to 13% of the error). In rev-vdW-DF2, 93 differences between them of over 0.3 eV (5.1 on average) were 15% off, and 95% had the right sign. So rev-vdW-DF2 missed our pass mark (0.5 eV and 15%). For 3 that burn two precursors' ligands, the mean absolute error was 5.53 eV (8.9% of the mean size) in rev-vdW-DF2, 4.46 (7.1%) in r²SCAN+rVV10, 5.67 (9.1%) in optB88-vdW and 4.88 (7.8%) in RPBE. So rev-vdW-DF2 missed our pass mark (the same).", "Against 15 barriers of small molecules on Ru, Rh, Ir and NiAl, derived from measurements (three are those of functionals that match molecular beams, one of them RPBE), the mean absolute error was 0.41 eV (46% of the mean size) in rev-vdW-DF2, 0.50 (55%) in r²SCAN+rVV10, 0.35 (39%) in optB88-vdW and 0.16 (18%) in RPBE. On average rev-vdW-DF2 put the 7 from the gas 0.56 eV (77%) too low, the 5 splittings on the surface 0.29 eV (31%) too low and the 3 recombinations 0.28 eV (22%) too high. In rev-vdW-DF2, 29 differences between them of over 0.2 eV (0.87 on average) were 58% off, and 86% had the right sign. So rev-vdW-DF2 missed our pass mark (0.2 eV and 25%, with differences under 50% off and 85% right in sign). RPBE met it. Trends between faces are barely tested. No measured case had a halogen, a precursor or a large ligand, or was on Mo or a silicide.", "Against 9 binding energies of H, O and small molecules on Ru, Rh and Ir, derived from measurements, the mean absolute error was 0.33 eV (29% of the mean size) in rev-vdW-DF2, 0.49 (43%) in r²SCAN+rVV10, 0.33 (29%) in optB88-vdW and 0.29 (25%) in RPBE. In rev-vdW-DF2, all of them were too strong. RPBE's error is mostly that of NH₃ and two alkanes, which it binds too weakly or not at all. In rev-vdW-DF2, 7 differences between them of over 0.2 eV (0.61 on average) were 25% off, and 100% had the right sign. So rev-vdW-DF2 missed our pass mark (0.2 eV and 25%, with differences under 50% off and 85% right in sign). Trends between faces are barely tested. No measured case had a halogen, a precursor or a large ligand, or was on Mo or a compound."], "this_network": {"fragments": 90, "steps": {"with a saddle": 138, "with an estimated top": 3}, "layers": 21}, "how_steps_are_given": "Each functional's list is the reaction energy and the barrier (electronic, in eV), and log10 of the rate constant per second at 200, 300 and 400 °C. All are for the bare face, and count from reactants that lie apart, so crowding changes them. A rate is the constant times each reactant's coverage, and a landing's is for one site at its dose's pressure. The bonds and the prefactor are rev-vdW-DF2's, and the prefactor goes with the electronic barrier at 300 °C. The lists of fastest steps rank only scissions, chosen transfers and desorption, and not additions or most other reverse steps, which may be faster.", "cycle": {"simulation": "rev-vdW-DF2's at 350 °C", "outcome": "self-limited growth, with solid SiO2 favoured", "its last cycle's balance for each Rh atom, to two figures, without traces but with side reactions, which an endless supply of gas can make huge": "Rh(acac)3(g) + 1.3 SiH3N(CH3)2(g) → 0.33 Rh3Si4(s) + 0.93 CH3NCH2(g) + 2.9 CH3CCH(g) + 1.9 CH2CO(g) + 0.6 CO2(g) + 0.23 C2H2(g) + 0.4 HCN(g) + 1.8 CO(g) + 4.9 H2(g) + 1.1 H2O(g)", "route": "One closed route along that cycle's net flows, for one unit of Rh3Si4. Others run beside it, so its net reaction needn't be the balance.", "net": {"reaction": "3 Rh(acac)3(g) + 4 SiH3N(CH3)2(g) → Rh3Si4(s) + 4 CH3NCH2(g) + 9 CH3CCH(g) + 63/8 CH2CO(g) + 9/4 CO2(g) + 8 H2(g) + 45/8 H2O(g)", "electronic energy, and free energy at 200, 300 and 400 °C with each gas at 1 bar, in eV": {"rev-vdW-DF2": [28.53, 3.21, -1.43, -6.04], "r²SCAN+rVV10": [31.53, 6.21, 1.57, -3.04], "optB88-vdW": [29.37, 4.05, -0.59, -5.2], "RPBE": [21.33, -3.99, -8.62, -13.24]}, "agreement": "The functionals disagree on the sign at 300 °C, where they differ by up to 10.19 eV, or 334% of its mean size.", "by_other_methods": {"about": "Enthalpy at 298 K, partly from measurement. The gases and the solid's free atoms are in each method, in Gaussians, with rev-vdW-DF2's vibrations. The atoms condense by their elements' measured enthalpies of sublimation (CRC Handbook, 2000), and a compound forms from its elements in rev-vdW-DF2. It has no spin–orbit coupling, whose lowering of a heavy atom would put deposition further downhill. No rate or simulation uses it. Against the tabulated enthalpies of 12 reductions of gaseous halides and oxides by H₂, the mean absolute error was 0.46 eV (20% of the mean size) in ωB97M-V, 0.55 (23%) in ωB97M(2) and 0.35 (15%) in CCSD(T). So ωB97M-V missed our pass mark (0.5 eV and 15%). On the 26 reactions by which the slabs' methods were checked, the mean absolute error was 0.72 eV (21% of the mean size) in ωB97M-V, 0.85 (25%) in ωB97M(2) and 0.32 (9.4%) in CCSD(T). On the 3 that burn ligands, the mean absolute error was 1.68 eV (2.7% of the mean size) in ωB97M-V, 1.68 (2.7%) in ωB97M(2) and 0.32 (2.1%) in CCSD(T) (on the 1 that gave a value). No scored case had Rh or Ir.", "enthalpy_at_25_°C_eV": {"ωB97M-V": 23.53, "ωB97M(2)": 24.61}}}, "doses": [{"dose": "Rh(acac)3", "sum": "3 Rh(acac)3(g) + 4 Si* → Rh3Si4(s) + 9 CH3CCH(g) + 63/8 CH2CO(g) + 9/4 CO2(g) + 45/8 H2O(g)", "steps": [{"step": "Rh(acac)3(g) → Rh(acac)3*", "times": "3", "rev-vdW-DF2": [-1.7, 0.0, 3.6, 3.6, 3.5], "r²SCAN+rVV10": [-2.1, 0.0, 3.6, 3.6, 3.5], "optB88-vdW": [-1.85, 0.0, 3.6, 3.6, 3.5], "RPBE": [0.98, 0.98, -15.2, -13.3, -12.0]}, {"step": "Rh(acac)3* → Rh(acac)2* + acac*", "times": "3", "note": "Its top isn't a converged saddle, but is held where a learned potential's was.", "rev-vdW-DF2": [-3.26, 0.61, 7.5, 8.7, 9.5], "r²SCAN+rVV10": [-3.37, 0.57, 7.9, 9.0, 9.8], "optB88-vdW": [-3.25, 0.42, 9.6, 10.4, 10.9], "RPBE": [-2.66, 0.23, 11.6, 12.0, 12.3], "log10_prefactor": 14.1}, {"step": "Rh(acac)2* → Rh(acac)* + acac*", "times": "3", "rev-vdW-DF2": [-0.9, 0.46, 7.6, 8.4, 9.0], "r²SCAN+rVV10": [-0.89, 0.58, 6.3, 7.4, 8.2], "optB88-vdW": [-0.7, 0.43, 7.9, 8.7, 9.3], "RPBE": [-0.27, 0.34, 8.9, 9.5, 10.0], "bonds_at_the_saddle": "Rh–O 3.06 Å", "log10_prefactor": 12.5}, {"step": "Rh(acac)* → Rh* + acac*", "times": "3", "rev-vdW-DF2": [0.78, 1.26, 1.1, 3.3, 4.8], "r²SCAN+rVV10": [0.84, 1.35, 0.0, 2.4, 4.1], "optB88-vdW": [0.85, 1.23, 1.4, 3.5, 5.0], "RPBE": [0.99, 0.99, 1.6, 3.5, 4.9], "bonds_at_the_saddle": "Rh–C 4.51 Å", "log10_prefactor": 14.3}, {"step": "acac* → CH3C(O)CHC(CH2)O* + H*", "times": "9", "rev-vdW-DF2": [-0.22, 0.57, 9.1, 10.0, 10.5], "r²SCAN+rVV10": [-0.25, 0.61, 8.7, 9.6, 10.2], "optB88-vdW": [-0.34, 0.51, 9.7, 10.4, 10.9], "RPBE": [-0.31, 0.51, 9.7, 10.4, 10.9], "bonds_at_the_saddle": "C–H 1.71 Å", "log10_prefactor": 14.9}, {"step": "CH3C(O)CHC(CH2)O* → CH3C(CH)O* + CH2CO*", "times": "9", "rev-vdW-DF2": [0.45, 1.24, -0.1, 2.2, 3.7], "r²SCAN+rVV10": [0.34, 1.3, -0.7, 1.6, 3.3], "optB88-vdW": [0.6, 1.35, -1.3, 1.2, 2.9], "RPBE": [0.26, 1.23, 0.1, 2.3, 3.8], "bonds_at_the_saddle": "C–C 2.13 Å", "log10_prefactor": 13.1}, {"step": "CH3C(CH)O* → CH3C(C)O* + H*", "times": "9", "rev-vdW-DF2": [0.83, 1.4, -0.4, 2.0, 3.7], "r²SCAN+rVV10": [0.82, 1.44, -0.8, 1.7, 3.4], "optB88-vdW": [0.81, 1.46, -1.0, 1.5, 3.3], "RPBE": [0.82, 1.51, -1.5, 1.1, 2.9], "bonds_at_the_saddle": "C–H 1.64 Å", "log10_prefactor": 14.3}, {"step": "CH3C(C)O* → CH3CC* + O*", "times": "9", "rev-vdW-DF2": [0.67, 1.56, -2.3, 0.6, 2.6], "r²SCAN+rVV10": [0.71, 1.67, -3.4, -0.4, 1.8], "optB88-vdW": [0.61, 1.42, -0.8, 1.8, 3.6], "RPBE": [0.74, 1.46, -1.2, 1.5, 3.3], "bonds_at_the_saddle": "C–O 2.23 Å", "log10_prefactor": 14.3}, {"step": "CH2CO* → CO* + CH2*", "times": "9/8", "rev-vdW-DF2": [0.22, 0.93, 4.2, 5.9, 7.1], "r²SCAN+rVV10": [0.35, 1.11, 2.3, 4.4, 5.8], "optB88-vdW": [0.16, 0.85, 5.0, 6.6, 7.7], "RPBE": [0.16, 0.72, 6.4, 7.7, 8.7], "bonds_at_the_saddle": "C–C 1.77 Å", "log10_prefactor": 14.1}, {"step": "CH2CO* → CH2CO(g)", "times": "63/8", "rev-vdW-DF2": [1.69, 1.69, 1.0, 4.0, 6.1], "r²SCAN+rVV10": [1.94, 1.94, -1.6, 1.8, 4.2], "optB88-vdW": [1.63, 1.63, 1.7, 4.6, 6.6], "RPBE": [0.87, 0.87, 9.8, 11.2, 12.3], "log10_prefactor": 18.9}, {"step": "CH2* → CH* + H*", "times": "9/8", "rev-vdW-DF2": [0.77, 1.33, 0.3, 2.5, 4.1], "r²SCAN+rVV10": [0.74, 1.4, -0.5, 1.9, 3.6], "optB88-vdW": [0.81, 1.42, -0.8, 1.7, 3.4], "RPBE": [0.74, 1.43, -0.9, 1.6, 3.3], "bonds_at_the_saddle": "C–H 1.74 Å", "log10_prefactor": 14.2}, {"step": "CH* + O* → HCO*", "times": "9/8", "rev-vdW-DF2": [-0.71, 0.52, 7.2, 8.2, 8.9], "r²SCAN+rVV10": [-0.67, 0.58, 6.6, 7.7, 8.4], "optB88-vdW": [-0.69, 0.48, 7.7, 8.6, 9.2], "RPBE": [-0.7, 0.56, 6.8, 7.9, 8.6], "bonds_at_the_saddle": "C–O 2.31 Å", "log10_prefactor": 12.8}, {"step": "HCO* → CO* + H*", "times": "9/8", "rev-vdW-DF2": [-0.22, 0.78, 6.7, 7.9, 8.8], "r²SCAN+rVV10": [-0.19, 0.89, 5.5, 7.0, 8.0], "optB88-vdW": [-0.27, 0.79, 6.6, 7.9, 8.8], "RPBE": [-0.33, 0.69, 7.7, 8.8, 9.5], "bonds_at_the_saddle": "C–H 1.44 Å", "log10_prefactor": 14.8}, {"step": "CH3CC* + H* → CH3CCH*", "times": "9", "rev-vdW-DF2": [-0.6, 0.58, 7.1, 8.2, 8.9], "r²SCAN+rVV10": [-0.57, 0.63, 6.7, 7.8, 8.6], "optB88-vdW": [-0.63, 0.66, 6.3, 7.5, 8.3], "RPBE": [-0.59, 0.69, 6.0, 7.2, 8.1], "bonds_at_the_saddle": "C–H 1.60 Å", "log10_prefactor": 13.3}, {"step": "CH3CCH* → CH3CCH(g)", "times": "9", "rev-vdW-DF2": [2.09, 2.09, -3.6, 0.1, 2.7], "r²SCAN+rVV10": [2.29, 2.29, -5.8, -1.7, 1.2], "optB88-vdW": [2.06, 2.06, -3.3, 0.4, 2.9], "RPBE": [1.3, 1.3, 4.8, 7.1, 8.6], "log10_prefactor": 18.5}, {"step": "CO* + O* → CO2*", "times": "9/4", "rev-vdW-DF2": [-0.4, 0.24, 10.2, 10.6, 11.0], "r²SCAN+rVV10": [-0.52, 0.18, 10.8, 11.1, 11.4], "optB88-vdW": [-0.31, 0.25, 10.1, 10.6, 10.9], "RPBE": [-0.41, 0.2, 10.6, 11.0, 11.2], "bonds_at_the_saddle": "C–O 2.04 Å", "log10_prefactor": 12.7}, {"step": "CO2* → CO2(g)", "times": "9/4", "rev-vdW-DF2": [0.76, 0.76, 8.4, 9.7, 10.6], "r²SCAN+rVV10": [0.91, 0.91, 6.8, 8.4, 9.5], "optB88-vdW": [0.77, 0.77, 8.3, 9.6, 10.5], "RPBE": [0.08, 0.08, 13.0, 13.1, 13.1], "log10_prefactor": 16.4}, {"step": "H* + O* → OH*", "times": "45/8", "rev-vdW-DF2": [-1.08, 0.44, 9.0, 9.7, 10.2], "r²SCAN+rVV10": [-1.16, 0.5, 8.4, 9.2, 9.8], "optB88-vdW": [-1.0, 0.54, 7.9, 8.8, 9.5], "RPBE": [-1.16, 0.42, 9.2, 9.9, 10.4], "bonds_at_the_saddle": "O–H 1.62 Å", "log10_prefactor": 13.6}, {"step": "OH* + H* → H2O*", "times": "45/8", "rev-vdW-DF2": [0.85, 1.15, 1.0, 3.0, 4.5], "r²SCAN+rVV10": [0.95, 1.26, -0.2, 2.0, 3.6], "optB88-vdW": [0.98, 1.3, -0.6, 1.7, 3.3], "RPBE": [0.91, 1.28, -0.4, 1.9, 3.5], "bonds_at_the_saddle": "O–H 1.26 Å", "log10_prefactor": 13.1}, {"step": "H2O* → H2O(g)", "times": "45/8", "rev-vdW-DF2": [0.65, 0.65, 9.1, 10.1, 10.8], "r²SCAN+rVV10": [0.77, 0.77, 7.9, 9.1, 10.0], "optB88-vdW": [0.63, 0.63, 9.3, 10.3, 11.0], "RPBE": [0.27, 0.27, 13.0, 13.1, 13.1], "log10_prefactor": 15.9}, {"step": "Rh* → Rh(s)", "times": "3", "reaction_energy_eV": {"rev-vdW-DF2": -0.7, "r²SCAN+rVV10": -0.77, "optB88-vdW": -0.65, "RPBE": -0.54}}, {"step": "3/4 Rh(s) + Si* → 1/4 Rh3Si4(s)", "times": "4", "reaction_energy_eV": {"rev-vdW-DF2": -0.84, "r²SCAN+rVV10": -1.01, "optB88-vdW": -0.78, "RPBE": -0.84}}]}, {"dose": "SiH3N(CH3)2", "sum": "4 SiH3N(CH3)2(g) → 4 CH3NCH2(g) + 8 H2(g) + 4 Si*", "steps": [{"step": "SiH3N(CH3)2(g) → SiH3N(CH3)2*", "times": "4", "rev-vdW-DF2": [-1.76, 0.0, 5.0, 4.9, 4.9], "r²SCAN+rVV10": [-1.98, 0.0, 5.0, 4.9, 4.9], "optB88-vdW": [-1.7, 0.0, 5.0, 4.9, 4.9], "RPBE": [-0.62, 0.0, 5.0, 4.3, 3.7]}, {"step": "SiH3N(CH3)2* → SiH2N(CH3)2* + H*", "times": "4", "rev-vdW-DF2": [-0.9, 0.05, 12.8, 12.9, 12.9], "r²SCAN+rVV10": [-0.98, 0.07, 12.6, 12.7, 12.8], "optB88-vdW": [-0.88, 0.07, 12.7, 12.8, 12.8], "RPBE": [-0.83, 0.07, 12.6, 12.7, 12.8], "bonds_at_the_saddle": "Si–H 2.11 Å", "log10_prefactor": 13.3}, {"step": "SiH2N(CH3)2* → N(CH3)2* + SiH2*", "times": "4", "rev-vdW-DF2": [0.59, 0.59, 7.5, 8.6, 9.4], "r²SCAN+rVV10": [0.66, 0.67, 6.6, 7.9, 8.7], "optB88-vdW": [0.52, 0.55, 7.9, 8.9, 9.6], "RPBE": [0.36, 0.51, 8.3, 9.3, 9.9], "bonds_at_the_saddle": "N–Si 2.64 Å", "log10_prefactor": 13.8}, {"step": "N(CH3)2* → CH3NCH2* + H*", "times": "4", "rev-vdW-DF2": [0.55, 0.82, 4.8, 6.1, 7.0], "r²SCAN+rVV10": [0.54, 0.86, 4.3, 5.7, 6.7], "optB88-vdW": [0.55, 0.84, 4.6, 5.9, 6.9], "RPBE": [0.61, 0.95, 3.4, 4.9, 6.0], "bonds_at_the_saddle": "C–H 1.67 Å", "log10_prefactor": 13.3}, {"step": "CH3NCH2* → CH3NCH2(g)", "times": "4", "rev-vdW-DF2": [1.48, 1.48, 1.9, 4.4, 6.2], "r²SCAN+rVV10": [1.65, 1.65, 0.1, 2.9, 4.9], "optB88-vdW": [1.5, 1.5, 1.7, 4.2, 6.0], "RPBE": [0.75, 0.75, 9.7, 10.8, 11.6], "log10_prefactor": 17.4}, {"step": "SiH2* → SiH* + H*", "times": "4", "rev-vdW-DF2": [0.03, 0.46, 8.1, 8.9, 9.5], "r²SCAN+rVV10": [0.0, 0.49, 7.8, 8.7, 9.3], "optB88-vdW": [0.04, 0.52, 7.4, 8.3, 9.0], "RPBE": [-0.13, 0.36, 9.2, 9.8, 10.2], "bonds_at_the_saddle": "Si–H 1.71 Å", "log10_prefactor": 12.9}, {"step": "SiH* → Si* + H*", "times": "4", "rev-vdW-DF2": [-0.23, 0.35, 9.7, 10.3, 10.7], "r²SCAN+rVV10": [-0.21, 0.38, 9.4, 10.1, 10.5], "optB88-vdW": [-0.28, 0.38, 9.4, 10.1, 10.5], "RPBE": [-0.21, 0.4, 9.1, 9.8, 10.3], "bonds_at_the_saddle": "Si–H 1.58 Å", "log10_prefactor": 13.4}, {"step": "2 H* → H2*", "times": "8", "note": "Its top is the highest of several saddles.", "rev-vdW-DF2": [0.52, 0.73, 6.4, 7.7, 8.5], "r²SCAN+rVV10": [0.69, 0.84, 5.3, 6.7, 7.7], "optB88-vdW": [0.55, 0.88, 4.9, 6.4, 7.5], "RPBE": [0.46, 0.84, 5.3, 6.7, 7.7], "bonds_at_the_saddle": "H–H 1.30 Å", "log10_prefactor": 14.1}, {"step": "H2* → H2(g)", "times": "8", "rev-vdW-DF2": [0.05, 0.05, 11.7, 11.7, 11.6], "r²SCAN+rVV10": [0.05, 0.05, 11.7, 11.7, 11.6], "optB88-vdW": [0.07, 0.07, 11.6, 11.5, 11.5], "RPBE": [-0.01, 0.0, 12.4, 12.3, 12.1], "log10_prefactor": 12.2}]}]}, "competing_reactions": {"fastest_steps_of_each_reactant_and_ligand": {"Rh(acac)3*": [{"step": "Rh(acac)3* → Rh(acac)2* + acac*", "values": "as above"}, {"step": "Rh(acac)3* → Rh(acac)3(g)", "rev-vdW-DF2": [1.7, 1.7, 3.3, 6.4, 8.6], "r²SCAN+rVV10": [2.1, 2.1, -1.0, 2.8, 5.5], "optB88-vdW": [1.85, 1.85, 1.7, 5.1, 7.5], "RPBE": [-0.98, 0.0, 13.0, 13.1, 13.1], "log10_prefactor": 21.4}, {"step": "Rh(acac)3* → Rh(CH3C(O)CHC(CH2)O)(acac)2* + H*", "rev-vdW-DF2": [-2.0, 0.82, 5.1, 6.4, 7.3], "r²SCAN+rVV10": [-2.13, 0.82, 5.1, 6.4, 7.3], "optB88-vdW": [-2.23, 0.86, 4.7, 6.1, 7.0], "RPBE": [-1.53, 1.0, 3.2, 4.8, 5.9], "bonds_at_the_saddle": "C–H 1.78 Å", "log10_prefactor": 13.6}], "SiH3N(CH3)2*": [{"step": "SiH3N(CH3)2* → SiH2N(CH3)2* + H*", "values": "as above"}, {"step": "SiH3N(CH3)2* → N(CH3)2* + SiH3*", "rev-vdW-DF2": [-0.21, 0.69, 5.8, 7.1, 8.0], "r²SCAN+rVV10": [-0.21, 0.78, 4.9, 6.3, 7.3], "optB88-vdW": [-0.22, 0.63, 6.4, 7.6, 8.4], "RPBE": [-0.37, 0.73, 5.4, 6.8, 7.7], "bonds_at_the_saddle": "N–Si 2.23 Å", "log10_prefactor": 13.2}, {"step": "SiH3N(CH3)2* → SiH3N(CH3)2(g)", "rev-vdW-DF2": [1.76, 1.76, 0.5, 3.6, 5.8], "r²SCAN+rVV10": [1.98, 1.98, -1.9, 1.6, 4.1], "optB88-vdW": [1.7, 1.7, 1.1, 4.1, 6.2], "RPBE": [0.62, 0.62, 12.7, 13.1, 13.1], "log10_prefactor": 19.1}], "acac*": [{"step": "acac* → CH3C(O)CHC(CH2)O* + H*", "values": "as above"}]}, "the_precursor_alone": {"about": "One dose and purge of the precursor on the clean face at 400 °C, in rev-vdW-DF2's simulation.", "gases_given_off_less_taken_up_per_nm2": {"CH3CCH(g)": 10, "CH2CO(g)": 6.8, "H2(g)": 5.5, "CO(g)": 4.8, "Rh(acac)3(g)": -3.5, "H2O(g)": 1.9, "CO2(g)": 0.94}, "left_on_each_nm2": {"O*": 4.0, "OH*": 1.5, "CH3C(C)O*": 0.23, "CH3C(CH)O*": 0.067}, "one_of_its_routes": "3/2 RhSi(s) + Rh(acac)3(g) → 1/2 Rh5Si3(s) + 3 CH3CCH(g) + 3 CH2CO(g) + 3/2 H2(g) + 3 O*", "steps": [{"step": "Rh(acac)3(g) → Rh(acac)3*", "values": "as above"}, {"step": "Rh(acac)3* → Rh(acac)2* + acac*", "values": "as above"}, {"step": "Rh(acac)2* → Rh(acac)* + acac*", "values": "as above"}, {"step": "Rh(acac)* → Rh* + acac*", "values": "as above"}, {"step": "acac* → CH3C(O)CHC(CH2)O* + H*", "times": "3", "values": "as above"}, {"step": "CH3C(O)CHC(CH2)O* → CH3C(CH)O* + CH2CO*", "times": "3", "values": "as above"}, {"step": "CH3C(CH)O* → CH3C(C)O* + H*", "times": "3", "values": "as above"}, {"step": "CH3C(C)O* → CH3CC* + O*", "times": "3", "values": "as above"}, {"step": "CH3CC* + H* → CH3CCH*", "times": "3", "values": "as above"}, {"step": "CH3CCH* → CH3CCH(g)", "times": "3", "values": "as above"}, {"step": "CH2CO* → CH2CO(g)", "times": "3", "values": "as above"}, {"step": "2 H* → H2*", "times": "3/2", "values": "as above"}, {"step": "H2* → H2(g)", "times": "3/2", "values": "as above"}, {"step": "Rh* → Rh(s)", "values": "as above"}, {"step": "5/2 RhSi(s) → 1/2 Rh5Si3(s) + Si*", "times": "3/5", "reaction_energy_eV": {"rev-vdW-DF2": 0.69, "r²SCAN+rVV10": 0.85, "optB88-vdW": 0.67, "RPBE": 0.67}}, {"step": "3/4 Rh(s) + Si* → 1/4 Rh3Si4(s)", "times": "4/3", "values": "as above"}, {"step": "5/11 Rh3Si4(s) → 3/11 Rh5Si3(s) + Si*", "times": "11/15", "reaction_energy_eV": {"rev-vdW-DF2": 0.23, "r²SCAN+rVV10": 0.37, "optB88-vdW": 0.22, "RPBE": 0.23}}]}, "by_thermodynamics": {"about": "Each reactant's most favourable overall reaction by itself or with the film, whatever its rate, among the calculated solids and this network's gases, by rev-vdW-DF2's free energy at 300 °C.", "Rh(acac)3": {"reaction": "9 RhSi(s) + Rh(acac)3(g) → 2 Rh5Si3(s) + 3 SiO2(s) + 39/4 C(s) + 21/4 CH4(g)", "electronic energy, and free energy at 200, 300 and 400 °C with each gas at 1 bar, in eV": {"rev-vdW-DF2": [-16.01, -18.42, -18.85, -19.25], "r²SCAN+rVV10": [-17.09, -19.49, -19.93, -20.33], "optB88-vdW": [-16.74, -19.14, -19.58, -19.98], "RPBE": [-13.93, -16.34, -16.77, -17.17]}, "agreement": "The functionals agree on the sign at 300 °C, where they differ by up to 3.16 eV, or 17% of its mean size."}, "SiH3N(CH3)2": {"reaction": "SiH3N(CH3)2(g) → 1/4 Si3N4(s) + 1/4 SiC(s) + H2(g) + 7/4 CH4(g)", "electronic energy, and free energy at 200, 300 and 400 °C with each gas at 1 bar, in eV": {"rev-vdW-DF2": [-2.97, -3.84, -4.0, -4.16], "r²SCAN+rVV10": [-3.24, -4.11, -4.27, -4.43], "optB88-vdW": [-3.0, -3.87, -4.04, -4.19], "RPBE": [-2.63, -3.5, -3.66, -3.82]}, "agreement": "The functionals agree on the sign at 300 °C, where they differ by up to 0.61 eV, or 15% of its mean size."}}, "decomposition_in_the_gas": {"method": "Single points in Gaussian bases in our DFT code, on PBE0-D3(BJ) structures, for the single steps that a search with the learned potential OrbMol-v2 found likeliest. Saddles have transition-state theory's rates, and bonds that break without one a ceiling, from rejoining at every collision. The rates are for 10 Pa of the vapour in 100 Pa of N2, and are forward ones alone, so less is lost where the products rejoin. Surfaces, chains and routes of several steps aren't counted, and can be far faster. Against 5 measured rates of silanes' and aluminium alkyls' eliminations at high pressure, the rates were off by a mean factor of 18.1 in ωB97M-V, 19.8 in PBE0-D3(BJ) and 86.0 in r²SCAN-D4. As free-energy barriers, in ωB97M-V, 8 differences between them of over 0.2 eV (0.68 on average) were 29% off, and 100% had the right sign. So ωB97M-V missed our pass mark (tenfold, with differences under 50% off and 85% right in sign). No transition metal's rate was checked, nor the slowing at low pressure. These rates aren't in the simulation.", "Rh(acac)3": {"fastest_at_400_°C": "Rh(acac)3 → Rh(acac)2 + acac", "log10 of a ceiling on the calculated channels' forward rate per second at 200, 300 and 400 °C": {"ωB97M-V": [-8.3, -3.0, 0.8], "PBE0-D3(BJ)": [-8.3, -2.9, 0.8], "r²SCAN-D4": [-11.1, -5.8, -1.7], "ωB97M(2)": [-11.8, -5.9, -1.7]}}, "SiH3N(CH3)2": {"fastest_at_400_°C": "SiH3N(CH3)2 → SiHN(CH3)2 + H2", "log10 of the calculated channels' forward rate per second at 200, 300 and 400 °C": {"ωB97M-V": [-14.8, -9.8, -6.3], "PBE0-D3(BJ)": [-13.4, -8.7, -5.3], "r²SCAN-D4": [-12.9, -8.3, -4.9], "ωB97M(2)": [-15.8, -10.6, -7.0], "CCSD(T)": [-15.0, -10.0, -6.5]}}}}, "simulated_growth": {"about": "Simulated every 25 °C. Growth is the metal's atoms a nm² in the last cycle, and counts from 0.15. It's unlimited, as in chemical vapour deposition, if it's over 30 or if a dose of the precursor by itself still deposits over a quarter as much after 200 to 1,900 s of it, on the shared steps, which lack any traps or routes that this cycle's add. That deposit may then still be changing, by tenfold or more. What one reactant deposits otherwise is named at about that share, and etching is a net loss of the metal. Such rates assume an endless supply of gas. Self-limited growth needn't be saturated, since the cycle may clear the residues that stop a reactant by itself. A window is where growth is self-limited, the metal's share of the deposit is within 9 at.% of the film's, the precursor doesn't go on depositing with its residues, and no foreign solid is named. One is named only if it's favoured at the end of every dose (in unlimited growth, of the precursor's), among the elements and the incomplete set of compounds, nearly all binary, that were calculated. The face also has to hold over one atom a nm² of each of its foreign elements, even if only in whole ligands, so a solid may be favoured within a window too. Of several, the one that gains most for each of its atoms is named, though another may be more stable. Here the precursor by itself gets up to 2,900 s, which end in up to 600 doses of 2 s. Wherever growth passed those tests as self-limited, up to five cycles were also run with the precursor's dose 100 times as long, and likewise with that of any co-reactant with Al or Zn. The precursor's part of a deposit is its metal, and that co-reactant's is all the rest. Unless that part was then under 4.5 atoms a nm², or under 7.5 times the usual growth, whole runs followed with the dose 10 and 100 times as long, and one that swings gives its mean. A rise from one length to the next is steep if each usual dose's length adds over 0.15 atoms a nm², and over a quarter of the usual growth. Growth doesn't count as self-limited where that part passes 45 atoms a nm² (80 for the precursor on a metal, with a co-reactant of Si or B, or with one of Al or Zn where the precursor alone deposits under 0.15) with or after a steep rise, even if it then levels off. Where the hundredfold dose gave under 45, but over 13.5 and over 22.5 times the usual growth, a dose 1,000 times as long was run too, which counts only if its own rise is steep. All those runs start from the clean face, which a longer dose can poison sooner, so a rise can be missed. The amounts are given up to 400 °C, and not for the further runs. All four functionals put every checked deposition from a halide, a carbonyl or RuO4 too far uphill, by about half of its enthalpy's mean size, so a lack of growth, or etching, may be false even where they agree.", "doubt": "At 500 °C in rev-vdW-DF2 the deposit's ratio of Si to Rh is over an eighth off 1, so some or all of it is another silicide or the metal, though it counts as RhSi. Any metal from the precursor by itself grows at this compound face's rates, though it would soon cover the face, so such growth may be false. The precursor's carbon has no sink in the model's main runs, so any that stays shuts the face, and limits the growth by assumption. A lack of deposition by the precursor alone, or a window's upper end, is therefore no sign that it's stable. In the other limit, if its carbon can also become graphite with no barrier, which may be too easy, the precursor alone first goes on depositing at 375 °C in rev-vdW-DF2. Only bare C atoms and chains become graphite, so any other fragments can jam the face, and delay that by over 100 K. Growth counts as self-limited at 475 to 500 °C in rev-vdW-DF2, though it's unlimited at a lower temperature. Only thresholds tell the two apart, so it may still rise in step with the dose.", "rev-vdW-DF2": {"°C": [100, 150, 200, 250, 300, 350, 400], "Rh in a cycle": [0, 0, 0, 0.011, 0.22, 1.3, 3.0], "Si in a cycle": [0, 0, 0, 0.014, 0.29, 1.7, 4.0], "Rh from the precursor alone, with no sink for its carbon": [0, 0, 0, 0, 0, 0, 1.6], "Rh from the precursor alone, if its residues can form solids, and its carbon graphite, with no barrier": [0, 0, 0, 0, 0, 0, 1.8], "C left in broken ligands by its first dose": [8.4, 12, 12, 13, 14, 7.7, 0.96], "at_275_°C_where_the_cycles_give_no_growth": {"left_on_each_nm2": {"Si*": 15, "CH3C(CH)O*": 4.0, "OH*": 0.93, "CH3C(C)O*": 0.32}, "most_limiting_step": "CH2CO* → CO* + CH2*, in the dose and purge of Rh(acac)3. Its barrier on the bare face is 0.93 eV. Made ten times faster both ways, it raises the growth a few cycles later from 0.059 to 0.13, the most of 35 tried that pile up no residue. Over the last 20 of 200 more cycles the mean growth is 0.12 with that haste, and 0.059 without."}}, "r²SCAN+rVV10": {"°C": [100, 150, 200, 250, 300, 350, 400], "Rh in a cycle": [0, 0, 0, 0, 0.012, 0.15, 0.65], "Si in a cycle": [0, 0, 0, 0, 0.016, 0.2, 0.87], "Rh from the precursor alone, with no sink for its carbon": [0, 0, 0, 0, 0, 0, 0], "Rh from the precursor alone, if its residues can form solids, and its carbon graphite, with no barrier": [0, 0, 0, 0, 0, 0, 0], "C left in broken ligands by its first dose": [8.5, 9.0, 12, 14, 15, 14, 8.5], "at_350_°C_where_the_cycles_give_no_growth": {"left_on_each_nm2": {"Si*": 15, "CH3C(CH)O*": 2.3, "OH*": 1.2, "O*": 1.0}, "most_limiting_step": "CH2CO* → CO* + CH2*, in the dose and purge of Rh(acac)3. Its barrier on the bare face is 1.11 eV. Made ten times faster both ways, it raises the growth a few cycles later from 0.15 to 0.27, the most of 37 tried that pile up no residue. Over the last 20 of 200 more cycles the mean growth is 0.27 with that haste, and 0.15 without."}}, "optB88-vdW": {"°C": [100, 150, 200, 250, 300, 350, 400], "Rh in a cycle": [0, 0, 0, 0.031, 0.019, 0.054, 0.017], "Si in a cycle": [0, 0, 0, 0.041, 0.026, 0.072, 0.022], "Rh from the precursor alone, with no sink for its carbon": [0, 0, 0, 0, 0, 0, 0], "Rh from the precursor alone, if its residues can form solids, and its carbon graphite, with no barrier": [0, 0, 0, 0, 0, 0, 0], "still_changing_in_the_last_cycle": "250 to 350 °C", "earlier_cycles_that_did_grow_where_the_last_doesn't,_if_ten_or_more": {"350 °C": 13, "375 °C": 12}, "C left in broken ligands by its first dose": [8.7, 13, 13, 12, 8.5, 0.94, 0], "at_400_°C_where_the_cycles_give_no_growth": {"left_on_each_nm2": {"Si*": 15, "O*": 8.5, "OH*": 0.17}, "most_limiting_step": "OH* + H* → H2O*, in the dose and purge of SiH3N(CH3)2. Its barrier on the bare face is 1.30 eV. Made ten times faster both ways, it raises the growth a few cycles later from 0.017 to 1.4, the most of 42 tried that pile up no residue. Over the last 20 of 200 more cycles the mean growth is 2.4 with that haste, and 0.00025 without."}}, "RPBE": {"°C": [100, 150, 200, 250, 300, 350, 400], "Rh in a cycle": [0, 0, 0, 0, 0, 0, 0], "Si in a cycle": [0, 0, 0, 0, 0, 0, 0], "Rh from the precursor alone, with no sink for its carbon": [0, 0, 0, 0, 0, 0, 0], "Rh from the precursor alone, if its residues can form solids, and its carbon graphite, with no barrier": [0, 0, 0, 0, 0, 0, 0], "C left in broken ligands by its first dose": [0, 0, 0, 0, 0, 0, 0], "at_400_°C_where_the_cycles_give_no_growth": {"left_on_each_nm2": {"Si*": 14}}}, "rev-vdW-DF2, if every adsorbate crowds every other": {"50 to 100 °C": "no growth of RhSi", "125 to 350 °C": "no growth of RhSi, with solid SiO2 favoured", "375 °C": "no growth of RhSi, with solid SiC favoured", "400 to 650 °C": "no growth of RhSi"}}, "one_simulated_cycle": {"about": "Cycle 10 of rev-vdW-DF2's simulation at 350 °C, on each nm². Only the largest amounts are given.", "doses": [{"dose": "Rh(acac)3", "gases_given_off_less_taken_up": {"H2(g)": 2.7, "CH3CCH(g)": 2.5, "CH2CO(g)": 2.5, "CO(g)": 1.9, "Rh(acac)3(g)": -1.3, "H2O(g)": 0.62, "CO2(g)": 0.58}, "left_after_its_purge": {"Si*": 14, "O*": 1.7, "OH*": 1.7, "CH3C(CH)O*": 1.2, "CH3C(C)O*": 0.92}, "change_in_solids": {"Rh3Si4(s)": 0.4, "RhSi(s)": 0.081}}, {"dose": "SiH3N(CH3)2", "gases_given_off_less_taken_up": {"H2(g)": 3.6, "SiH3N(CH3)2(g)": -1.7, "CH3NCH2(g)": 1.2, "CH3CCH(g)": 1.1, "H2O(g)": 0.72, "HCN(g)": 0.51, "CO(g)": 0.41}, "left_after_its_purge": {"Si*": 15, "OH*": 1.7, "O*": 1.5, "CH3C(CH)O*": 0.45, "CH3C(C)O*": 0.42}, "change_in_solids": {"RhSi(s)": -0.08, "Rh3Si4(s)": 0.026}}]}, "simulated_window_up_to_400_°C": {"rev-vdW-DF2": "none", "r²SCAN+rVV10": "none", "optB88-vdW": "none", "RPBE": "none", "agreement": "No functional has one.", "rev-vdW-DF2, if every adsorbate crowds every other": "none", "self-limited growth, without the window's other conditions": {"rev-vdW-DF2": "300 to 375 °C", "r²SCAN+rVV10": "375 to 400 °C", "optB88-vdW": "none", "RPBE": "none"}}}